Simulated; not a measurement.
{"formula": "CaLaGa2", "space_group": "Fm-3m", "property": "optical response and colour of a metal", "method": {"name": "r²SCAN", "program": "dft", "known_error": "In our tests on 21 metals, its reflectance near 633 nm missed the measured one by 4 percentage points in the median, but by 19 to 28 in copper, TiN and AuAl₂, and in an earlier test by 38 in VN."}, "notes": ["The spectrum is that of independent particles, without local fields or spin–orbit coupling. The free electrons' damping isn't calculated, but taken as 0.1 eV. The transitions between bands are smeared by 0.1 eV, and their lifetimes, which would smooth peaks and dips, are left out.", "A reflectance is a flat surface's at normal incidence, and the colour is that of its mirror reflection in daylight. They and ε are means over polarisations. The film is free-standing and has that mean ε, and the sunlight is AM1.5G. The sphere is far smaller than the wavelength, and a value for a range is a mean over photon energy.", "r²SCAN misplaces the f levels of La, so the transitions from or to them are unreliable.", "The lowest plasmon is taken as the first energy at which ε₁ rises through zero with an ε₂ under 2, or under 5 if that zero is sharp. The strongest peak of energy loss can lie far higher. Over 8 eV ε₁ often grazes zero, so the plasmon can be many eV wide, and another zero could have counted. Its energy hasn't been tested against measurement."], "caution": "The crystal's structure or ground state is in some doubt; see the notes after the results.", "structure": {"cell": {"a": 7.434}, "sites": [["Ca", "4a", 0, 0, 0], ["La", "4b", 0.5, 0.5, 0.5], ["Ga", "8c", 0.25, 0.25, 0.25]], "relaxed_in": "r²SCAN", "starting_structure": "a calculated one from the Alexandria database"}, "values": {"unscreened_plasma_energy_of_free_electrons_eV": 5.01, "lowest_plasmon_eV": 11.25, "interband_onset_eV": null, "reflectance_percent": {"450 nm": 70, "550 nm": 68, "633 nm": 59, "650 nm": 58}, "permittivity_at_633_nm": {"ε1": 1.5, "ε2": 30}, "interband_ε2": {"0.5 eV": 9.8, "0.75 eV": 19, "1 eV": 16, "1.25 eV": 16, "1.5 eV": 26, "2 eV": 31, "3 eV": 7.6, "5 eV": 3.9}, "colour_CIELAB": {"L*": 85, "a*": -4, "b*": -3, "C*": 5}, "sunlight_absorbed_by_an_opaque_piece_percent": 38, "daylight_through_a_10_nm_film_percent": 15, "absorption_of_a_small_sphere_in_water_um2_per_um3": {"400 to 700 nm": 14, "700 to 1350 nm": 6.1}, "mean_interband_ε2_from_800_to_2500_nm": 18}, "ground_state": {"method": "r²SCAN", "program": "dft", "energy_above_hull_meV_per_atom": 77, "magnetic_order": "none"}, "notes_on_the_results": {"notes": ["The mean ε₁ first rises through zero at 1.17 eV, but with an ε₂ of 17 that is too damped to count as a plasmon. The lowest zero that is sharp, or has little loss, is the plasmon at 11.25 eV.", "Up to 8 eV, the mean ε₂ of the transitions between bands has local peaks of 31 at 2.0 eV, 6.4 at 5.8 eV and 3.2 at 7.3 eV. It is already over 1 at 0.3 eV, the lowest energy that is looked at, so no onset is given. A clear window, in which it stays under 1 just above the plasmon, is looked for only where the plasmon lies under 5 eV.", "Between 0.5 and 5 eV, a small sphere of it in water absorbs with its most prominent peak at 4.83 eV, where its cross-section for each volume is 126 μm² per μm³ and ε is −2.4 + 3.7i. The sphere's plasmon needs ε₁ near −3.5 and a small ε₂.", "The remaining notes are on the crystal's structure and ground state.", "Another structure of this formula, one from OQMD in space group Amm2, lies 55 meV per atom below the crystal."]}, "run_times": {"this_property": ["r²SCAN single point with independent-particle optics (4 atoms, 8×8×8 k-mesh, 71 bands, k·p interpolation between the k-points): 39 s on 4 vCPUs (Intel Xeon)."]}}